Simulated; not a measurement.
{"formula": "Ba3Au2Ga2", "space_group": "Immm", "property": "relaxed structure and formation energy", "method": {"name": "r²SCAN", "program": "dft", "known_error": "On alloys and other crystals with few anions or none in our tests, it missed measured formation enthalpies by 0.05 eV per atom and volumes by 1.5% on average. Its competing phases and elements may have used any of our builds. Put on one zero, their energies agreed within 0.13 meV per atom in nine of ten, but about one magnetic run in fifty ended in another state."}, "notes": ["A learned potential took the relaxation's first steps, and DFT finished it. No distortion of lower symmetry was looked for, except any that an order of spins or orbitals brings, so the crystal may be unstable against one.", "The values with spin–orbit coupling rest on a further run, with no atom moved. All the others leave it out.", "The hull is built from a list of measured and predicted phases of these elements, in the same method. Most of those were relaxed by a learned potential and then loosely by DFT, which in a few left the potential's cell as it was.", "In our tests the cohesive energies of 22 transition metals missed by 0.4 eV per atom on average, and a compound carries its elements' errors in proportion.", "The states at the Fermi level are averaged over about 0.1 eV.", "A label such as Ba1 counts that element's sites, in the structure's order.", "The formation energy is relative to bcc Ba, fcc Au and α-Ga.", "Our list of phases has no other structure of this formula, so none was compared."], "structure": {"cell": {"a": 4.697, "b": 4.932, "c": 19.165}, "sites": [["Ba", "2a", 0, 0, 0], ["Ba", "4j", 0.5, 0, 0.1836], ["Au", "4j", 0.5, 0, 0.3669], ["Ga", "4i", 0, 0, 0.4353]], "relaxed_in": "r²SCAN", "before_relaxation": {"source": "a calculated one from the Alexandria database", "space_group": "Immm", "cell": {"a": 4.73, "b": 4.947, "c": 19.522}, "sites": [["Ba", "2a", 0, 0, 0], ["Ba", "4j", 0.5, 0, 0.1834], ["Au", "4j", 0.5, 0, 0.3662], ["Ga", "4i", 0, 0, 0.4351]]}}, "values": {"formation_energy_eV_per_atom": -0.641, "energy_above_hull_meV_per_atom": 57, "cohesive_energy_eV_per_atom": 3.3, "band_gap_eV": 0.0, "states_at_fermi_level_per_eV_per_atom": 0.53, "unenhanced_sommerfeld_coefficient_mJ_per_K2_per_mol_of_atoms": 1.26, "density_g_per_cm3": 7.07, "volume_Å3_per_atom": 31.71, "magnetic_order": "none", "formation_energy_with_spin_orbit_eV_per_atom": -0.648, "band_gap_with_spin_orbit_eV": 0.0, "states_at_fermi_level_with_spin_orbit_per_eV_per_atom": 0.57, "dimensions_of_bonding": 3, "is_polar": false, "nearest_neighbours_Å": {"Ga–Ga": 2.48, "Au–Ga": 2.69, "Ba–Ga": 3.36, "Ba–Au": 3.51}, "neighbours": {"Ba1": "4 Au at 3.55 Å, 8 Ga at 3.62 Å and 4 Ba at 4.23 Å", "Ba2": "2 Ga at 3.36 Å, 5 Au (1 at 3.51 and 4 at 3.54 Å) and 6 Ba (2 at 4.23 and 4 at 4.25 Å)", "Au": "2 Ga at 2.69 Å (122° apart) and 7 Ba (1 at 3.51, 4 at 3.54 and 2 at 3.55 Å)", "Ga": "1 Ga at 2.48 Å, 2 Au at 2.69 Å and 6 Ba (2 at 3.36 and 4 at 3.62 Å)"}, "lowest_mixture_of_other_formulas": [{"formula": "BaAu", "space_group": "Pnma", "share_of_atoms": 0.571, "formation_energy_eV_per_atom": -0.789, "structure_is_from": "the Materials Project"}, {"formula": "BaGa2", "space_group": "P6/mmm", "share_of_atoms": 0.429, "formation_energy_eV_per_atom": -0.577, "structure_is_from": "the Materials Project"}], "energy_above_that_mixture_meV_per_atom": 57}, "notes_on_the_results": {"notes": ["No lower state came from starting with parallel or opposed spins."]}, "run_times": {"relaxation_and_ground_state": ["The learned potential PET-MAD, first guess at the structure, which DFT may not use (7 atoms): 11 s on 4 vCPUs (AMD EPYC).", "r²SCAN single point, 9 runs: from 10 s (7 atoms, 240 k-points, light settings) to 28 s (14 atoms, 72 k-points, spin-polarised, light settings) on 4 vCPUs (AMD EPYC), summing to 2.7 min.", "r²SCAN single point, 2 runs (14 atoms, spin-polarised, light settings): 18 s (72 k-points) and 19 s (120 k-points) on 16 vCPUs (AMD EPYC).", "r²SCAN relaxation (7 atoms, 160 k-points, 5 steps): 11 s on 16 vCPUs (AMD EPYC).", "r²SCAN single point with band energies (7 atoms, 200 k-points, bands at 220 k-points): 9 s on 16 vCPUs (AMD EPYC).", "r²SCAN single point with density of states (7 atoms, 72 k-points, 576-point k-mesh for the density of states): 14 s on 4 vCPUs (AMD EPYC).", "r²SCAN+SOC single point with density of states (7 atoms, 72 k-points, 576-point k-mesh for the density of states): 25 s on 16 vCPUs (AMD EPYC).", "Together these used 34 vCPU-minutes."]}}